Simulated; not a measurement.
{"material": "amorphous Nb₅₈Si₄₂ oxide", "family": "optical oxide films and glasses", "design": {"base": "Nb", "second": "Si", "second_percent": 42, "third": null, "third_percent": 0, "fourth": null, "fourth_percent": 0}, "nominal_atomic_percent": {"Nb": 17.63, "O": 69.6, "Si": 12.77}, "method": "One cell of this glass, which learned potentials quenched from the melt and DFT then relaxed. One cell's values scatter about the glass's. Springs kept the hot anions from pairing. So fast a quench leaves more disorder than a real glass has, and the composition may really crystallise or unmix. VASP then calculated the cells in r²SCAN+rVV10 at one k-point, without spin. A cell counts as relaxed if no force is over 0.15 eV/Å. A learned potential proposes how the ions follow a strain or a field, and directions in which it slides are pinned. That can leave one cell's modulus a fifth too high. The moduli are Voigt's averages, an upper bound. Neighbours are counted within 1.32 times the cation's usual distance to its three nearest anions, and their means are over the cations. The mean bond length averages each kind of bond's median. The formation energy is from the elements' crystals and molecules, whose runs had their own cutoff and k-meshes, with no correction. The electrons' responses are plain r²SCAN's. The spectrum is of independent electrons on a finer mesh, with the empty bands raised by HSE06's shift. Tauc's line is fitted where α is 30,000 to 200,000 per cm, and no gap is given where it ends well below the cells' lowest transitions. The index is at 633 nm, from ε∞ in a finite field, with that spectrum's dispersion.", "check_against_measurements": {"summary": "Against measurements on dense films and bulk glasses of oxides and oxynitrides, this method's mean error, and its root-mean-square error in a change, were: density 1% low and 5% (45 cases); Young's modulus 18% low and 21% (29 cases); index 1% high and 3% (34 cases); dielectric constant κ 3% low and 37% (76 cases); Tauc gap 13% low and 23% (31 cases, and 1 with no value). Over amorphous materials of all sorts, they were 1% high and 2% for 50 bond lengths, and 1% high and 13% for 53 coordination numbers. No formation energy or thermal conductivity was compared.", "properties": {"density": {"bar": "met", "least_change_taken_as_resolved": "12%"}, "Young's modulus": {"bar": "missed, with an error in a change of 21% (23% among films), against a bar of 11% and 64% for predicting no change", "least_change_taken_as_resolved": "26%"}, "refractive index": {"bar": "missed, with an error in a change of 4.1% among films, against a bar of 3.5% and 19% for predicting no change", "least_change_taken_as_resolved": "7%"}, "dielectric constant κ": {"bar": "missed, with an error in a change of 37% (45% among films), against a bar of 15% and 90% for predicting no change", "least_change_taken_as_resolved": "57%"}, "Tauc gap": {"bar": "missed, with an error in a change of 23%, against a bar of 9% and 39% for predicting no change", "least_change_taken_as_resolved": "26%"}, "mean bond length": {"bar": "missed, with an error in a change of 2.7% among films, against a bar of 2% and 22% for predicting no change", "least_change_taken_as_resolved": "4%"}, "mean coordination number": {"bar": "missed, with an error in a change of 13% (15% among films), against a bar of 10% and 69% for predicting no change", "least_change_taken_as_resolved": "17%"}}}, "atoms_in_the_cell": {"Nb": 18, "O": 71, "Si": 13}, "density_g_per_cm3": 3.112, "youngs_modulus_gpa": 62.297, "mean_coordination": 4.742, "mean_bond_length_angstrom": 1.823, "formation_energy_ev_per_atom": -2.878, "static_dielectric_constant": 10.837, "refractive_index": 1.791, "tauc_gap_ev": 4.387, "bulk_modulus_gpa": 40.559, "shear_modulus_gpa": 25.039, "electronic_dielectric_constant": 3.082, "hse06_gap_between_levels_at_gamma_ev": 4.501, "failures": [], "structure_from_the_learned_potential": {"cubic_cell_side_angstrom": 11.915, "positions_angstrom": {"Nb": [[2.133, 9.531, 8.753], [6.177, 4.948, 8.715], [9.501, 11.718, 7.272], [2.66, 0.138, 2.432], [4.415, 9.153, 3.627], [4.009, 7.087, 6.748], [4.058, 0.656, 11.487], [1.582, 5.396, 11.097], [6.181, 7.34, 11.795], [0.402, 0.073, 5.119], [5.574, 9.719, 9.959], [7.224, 10.475, 4.955], [9.679, 8.453, 4.09], [7.44, 7.987, 7.382], [6.445, 0.057, 2.39], [10.998, 8.249, 7.449], [2.961, 8.865, 0.416], [4.761, 4.103, 0.183]], "O": [[10.97, 7.621, 0.126], [1.5, 11.314, 8.5], [2.415, 0.559, 10.55], [1.082, 11.565, 1.548], [9.458, 1.066, 8.684], [11.765, 6.527, 7.146], [8.729, 9.963, 3.69], [5.641, 8.031, 6.738], [7.746, 4.658, 2.72], [5.561, 3.863, 7.244], [11.717, 0.878, 10.008], [9.372, 7.825, 8.121], [10.912, 10.126, 1.098], [9.719, 5.747, 1.479], [8.702, 6.889, 3.654], [6.133, 10.172, 2.826], [7.947, 4.241, 9.242], [6.734, 9.144, 11.434], [0.359, 8.688, 8.711], [0.878, 1.604, 6.192], [4.486, 8.386, 11.089], [3.377, 10.647, 0.701], [3.156, 2.917, 6.602], [10.144, 3.062, 10.288], [6.621, 2.33, 2.718], [10.824, 8.571, 5.551], [4.157, 8.316, 1.9], [10.384, 10.256, 7.753], [3.093, 1.358, 1.124], [3.879, 7.854, 4.775], [5.479, 9.989, 5.158], [2.114, 9.404, 10.556], [1.084, 10.632, 5.925], [2.292, 6.945, 11.559], [2.553, 8.024, 7.41], [1.646, 2.113, 8.615], [6.707, 6.594, 10.282], [5.551, 0.246, 0.835], [11.439, 11.105, 3.576], [4.441, 3.505, 2.038], [1.726, 0.875, 3.818], [5.235, 4.408, 10.164], [5.26, 11.488, 10.285], [0.815, 4.078, 7.058], [0.004, 5.177, 0.197], [8.157, 0.128, 1.62], [3.117, 10.409, 3.488], [10.688, 0.823, 1.641], [10.452, 4.697, 8.357], [3.838, 5.364, 5.88], [7.812, 11.159, 6.667], [7.32, 6.196, 7.561], [7.132, 0.257, 4.293], [7.378, 6.955, 1.351], [4.62, 0.971, 3.219], [4.685, 6.207, 8.267], [6.934, 9.299, 8.712], [0.956, 5.392, 9.304], [4.884, 5.941, 0.429], [4.689, 2.275, 11.143], [4.063, 9.608, 8.766], [8.105, 8.624, 5.709], [6.657, 3.783, 0.488], [9.376, 0.82, 11.298], [8.858, 2.633, 1.331], [10.432, 0.393, 5.831], [2.802, 4.136, 11.602], [10.949, 8.163, 2.727], [4.92, 3.236, 4.679], [1.239, 8.7, 1.29], [9.717, 5.618, 10.732]], "Si": [[5.024, 2.565, 3.224], [0.038, 5.15, 7.963], [11.462, 11.376, 1.99], [4.379, 3.845, 6.097], [1.637, 2.681, 7.09], [1.31, 0.747, 9.408], [10.206, 1.467, 10.076], [10.54, 6.047, 0.135], [8.363, 6.083, 2.285], [11.534, 8.635, 1.264], [9.497, 4.415, 9.639], [9.263, 1.108, 0.966], [7.501, 3.369, 1.78]]}}, "structure_relaxed_by_dft": {"cubic_cell_side_angstrom": 11.919, "positions_angstrom": {"Nb": [[2.146, 9.569, 8.694], [6.15, 4.979, 8.745], [9.498, 11.718, 7.291], [2.683, 0.102, 2.429], [4.484, 9.108, 3.551], [4.045, 7.126, 6.711], [4.067, 0.641, 11.489], [1.557, 5.385, 11.105], [6.119, 7.357, 11.836], [0.433, 0.014, 5.156], [5.572, 9.715, 9.957], [7.247, 10.465, 4.964], [9.703, 8.461, 4.093], [7.478, 7.995, 7.401], [6.446, 0.045, 2.403], [11.017, 8.245, 7.449], [2.934, 8.868, 0.35], [4.735, 4.092, 0.196]], "O": [[10.927, 7.662, 0.106], [1.497, 11.357, 8.496], [2.415, 0.578, 10.57], [1.086, 11.579, 1.551], [9.477, 1.054, 8.711], [11.777, 6.518, 7.163], [8.759, 9.976, 3.693], [5.671, 8.062, 6.742], [7.732, 4.667, 2.733], [5.555, 3.876, 7.273], [11.738, 0.931, 10.029], [9.397, 7.781, 8.119], [10.903, 10.159, 1.099], [9.665, 5.785, 1.447], [8.697, 6.913, 3.66], [6.177, 10.14, 2.794], [7.922, 4.264, 9.26], [6.672, 9.175, 11.477], [0.391, 8.705, 8.693], [0.918, 1.548, 6.217], [4.456, 8.373, 11.024], [3.357, 10.656, 0.659], [3.154, 2.935, 6.586], [10.118, 3.081, 10.305], [6.629, 2.322, 2.724], [10.855, 8.575, 5.554], [4.2, 8.319, 1.796], [10.348, 10.233, 7.773], [3.112, 1.346, 1.146], [3.964, 7.82, 4.718], [5.507, 9.952, 5.12], [2.135, 9.438, 10.511], [1.097, 10.564, 5.976], [2.27, 6.956, 11.522], [2.569, 8.058, 7.355], [1.672, 2.137, 8.625], [6.658, 6.608, 10.32], [5.534, 0.235, 0.853], [11.479, 11.063, 3.598], [4.438, 3.494, 2.064], [1.76, 0.789, 3.853], [5.189, 4.427, 10.184], [5.256, 11.489, 10.28], [0.781, 4.045, 7.041], [11.898, 5.222, 0.203], [8.146, 0.15, 1.618], [3.175, 10.356, 3.429], [10.681, 0.835, 1.721], [10.431, 4.678, 8.342], [3.869, 5.381, 5.886], [7.808, 11.166, 6.681], [7.306, 6.211, 7.582], [7.145, 0.245, 4.294], [7.308, 6.97, 1.395], [4.641, 0.961, 3.244], [4.7, 6.244, 8.256], [6.957, 9.289, 8.734], [0.931, 5.338, 9.313], [4.834, 5.935, 0.422], [4.691, 2.274, 11.162], [4.075, 9.614, 8.735], [8.131, 8.633, 5.714], [6.637, 3.783, 0.5], [9.423, 0.824, 11.339], [8.861, 2.652, 1.341], [10.467, 0.337, 5.848], [2.763, 4.13, 11.661], [10.951, 8.174, 2.711], [4.954, 3.235, 4.703], [1.221, 8.722, 1.248], [9.712, 5.652, 10.704]], "Si": [[5.04, 2.56, 3.245], [0.021, 5.124, 7.96], [11.473, 11.384, 2.015], [4.394, 3.857, 6.11], [1.646, 2.674, 7.09], [1.318, 0.775, 9.421], [10.216, 1.486, 10.098], [10.51, 6.082, 0.117], [8.331, 6.104, 2.297], [11.515, 8.66, 1.247], [9.481, 4.43, 9.637], [9.278, 1.125, 0.998], [7.495, 3.378, 1.789]]}}, "run_times": ["melt and quench on the learned potential PET-MAD-S 1.6 (with VASP's single points, to correct its pressure), 6 runs (102 atoms): 7,527 to 8,203 s each on 4 vCPUs (AMD EPYC).", "r²SCAN+rVV10 relaxation in VASP, 6 runs (102 atoms): 371 to 1,900 s each on 16 vCPUs (AMD EPYC, Intel Xeon).", "r²SCAN response to a field in VASP, 4 runs (102 atoms): 1,791 to 3,682 s each on 16 vCPUs (AMD EPYC, Intel Xeon).", "r²SCAN response to a field in VASP (again, by damped steps, as the Born charges had missed their sum rule), 3 runs (102 atoms): 2,573 to 12,177 s each on 16 vCPUs (AMD EPYC, Intel Xeon).", "r²SCAN+rVV10 force constants in VASP, 4 runs (102 atoms): 518 to 797 s each on 16 vCPUs (AMD EPYC, Intel Xeon).", "r²SCAN+rVV10 elastic constants in VASP, 6 runs (102 atoms): 782 to 1,395 s each on 16 vCPUs (AMD EPYC, Intel Xeon).", "HSE06 levels in VASP, 4 runs (102 atoms): 200 to 416 s each on 16 vCPUs (AMD EPYC).", "r²SCAN optical spectrum in VASP, 4 runs (102 atoms): 744 to 1,481 s each on 16 vCPUs (AMD EPYC)."]}